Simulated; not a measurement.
{"formula": "Y3Al5O12", "space_group": "Ia-3d", "property": "the optical frequencies, with the atoms that move in each", "method": {"name": "lattice dynamics at Γ, starting from the crystal as relaxed in r²SCAN0", "program": "our DFT code", "run_in": "r²SCAN0", "as_run": ["Our DFT code calculated the vibrations at Γ by perturbation theory in r²SCAN0, for the relaxed crystal. The force constants come from a coarser k-mesh than usual, and are corrected by the change that r²SCAN shows between the two."], "in_general": "The harmonic frequencies at the zone centre of the primitive cell are calculated in the ground state's own method and magnetic order, for a metal or an insulator. They leave out the longitudinal shift, anharmonicity and the rest of the zone, so they can't show that a crystal is stable. Against 15 or more crystals' measurements, r²SCAN's and HSE06's highest frequency was typically 2 or 3% off, more if soft. Our DFT code gives the force constants, or VASP the forces on displaced atoms, from which our own scripts take them. The scripts impose the crystal's symmetry and the acoustic sum rule, and find the modes."}, "notes": ["Our DFT code calculated the vibrations at Γ by perturbation theory in r²SCAN0, for the relaxed crystal. The force constants come from a coarser k-mesh than usual, and are corrected by the change that r²SCAN shows between the two."], "structure": {"cell": {"a": 11.945}, "sites": [["Y", "24c", 0.125, 0, 0.25], ["Al", "16a", 0, 0, 0], ["Al", "24d", 0.375, 0, 0.25], ["O", "96h", 0.0307, 0.0503, 0.649]], "relaxed_in": "r²SCAN0", "starting_structure": "a measured one from the Crystallography Open Database"}, "values": {"lowest_optical_vibration_at_Γ_in_cm⁻¹": 124, "highest_vibration_at_Γ_without_the_longitudinal_shift_in_cm⁻¹": 892}, "notes_on_the_results": {"notes": ["Optical vibrations at Γ in cm⁻¹, each with the element that has the largest share of its kinetic energy: 124 (×3, 82% Y), 136 (×3, 89% Y), 145 (×3, 92% Y), 146 (×3, 94% Y), 152 (×3, 91% Y), 166 (×2, 68% Y), 166 (×3, 64% Y), 172 (49% Y), 180 (76% Y), 183 (×3, 37% Al), 192 (×3, 70% Y), 222 (×3, 74% Y), 223 (×2, 62% Y), 224 (×3, 38% Al), 226 (×3, 44% Y), 229 (×3, 44% Al), 248 (×3, 49% O), 266 (×2, 39% Al), 267 (×3, 61% O), 267 (×3, 44% Y), 268 (60% O), 288 (×3, 65% Al), 290 (×3, 50% O), 297 (×3, 63% O), 302 (×3, 81% O), 311 (×3, 91% O), 318 (×3, 71% O), 319 (×2, 100% O), 326 (55% O), 337 (×3, 48% Al), 341 (×3, 55% O), 343 (85% O), 346 (×2, 55% Al), 346 (×2, 74% O), 363 (×3, 65% O), 377 (×3, 86% O), 378 (×2, 88% O), 379 (×3, 55% O), 379 (100% O), 383 (×3, 66% O), 388 (×3, 77% O), 400 (×3, 74% O), 400 (×3, 93% O), 404 (85% O), 406 (×3, 64% O), 411 (×2, 82% O), 412 (53% Al), 417 (×3, 93% O), 424 (×3, 80% O), 440 (63% O), 445 (×3, 55% O), 445 (×3, 63% O), 445 (×2, 61% O), 450 (×3, 70% O), 458 (65% O), 458 (×2, 54% O), 463 (×3, 92% O), 465 (×3, 74% Al), 482 (81% Al), 484 (×3, 65% Al), 484 (×3, 73% O), 487 (×3, 93% O), 526 (×3, 54% Al), 528 (×3, 89% O), 532 (68% O), 536 (×2, 89% O), 540 (×2, 83% O), 553 (×2, 83% O), 553 (×3, 93% O), 560 (×3, 96% O), 577 (100% O), 581 (×3, 65% O), 589 (×3, 74% O), 596 (×3, 73% O), 618 (×3, 82% O), 634 (×2, 77% O), 664 (74% O), 702 (×3, 65% O), 715 (×3, 66% O), 715 (×3, 65% O), 720 (×3, 73% O), 733 (×2, 100% O), 742 (×3, 59% O), 745 (×3, 65% O), 750 (×3, 92% O), 775 (×2, 58% O), 775 (×3, 69% O), 779 (×2, 54% O), 780 (99% O), 780 (×2, 84% O), 806 (×3, 82% O), 807 (100% O), 811 (×3, 65% O), 817 (×3, 78% O), 869 (69% O), 885 (×3, 67% O), 892 (58% O). In a polar crystal these are the transverse frequencies.", "Each element's frequency in cm⁻¹, if one of its atoms moved in every primitive cell, all in step, with the other atoms held, as a root mean square over sites and directions: Y 224, Al 505 and O 533. The root mean square of all the frequencies at Γ, with the three acoustic ones as zero, is 492 cm⁻¹."]}, "run_times": {"this_calculation": ["Our DFT code, r²SCAN0 DFPT Γ-point phonons with their ground state (80 atoms, 2×2×2 k-mesh): 89 min on 32 vCPUs (AMD EPYC).", "Our DFT code, r²SCAN DFPT Γ-point phonons with their ground state, 2 runs (80 atoms): 41 s (2×2×2 k-mesh) and 5.1 min (3×3×3 k-mesh) on 16 vCPUs.", "Together these used 49 vCPU-hours."]}}